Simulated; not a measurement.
{"reaction": "ZnMe(NC4H8) → ZnMe + NC4H8", "what": "Loss of NC4H8 from methyl(pyrrolidino)zinc as a radical, in the gas", "ligands": {"Me": "methyl", "NC4H8": "pyrrolidino"}, "about": "Each species is calculated as one uncharged molecule in vacuum, in its lowest form found, whatever its form in a real solid, liquid or vapour. Molecules are chosen to fill series, and some have never been made.", "series": ["Loss of X from ZnMeX as a radical, in the gas"], "method": {"program": "The DFT code, in Gaussian basis sets, with all electrons and scalar relativity (X2C).", "structures": "Shapes, conformers and spins were searched with the learned potential OrbMol-v2. The lowest few of each spin were then relaxed in PBE0-D3(BJ), which also gave the harmonic vibrations. That used x2c-TZVPPall on C and H, and the energies' basis on other atoms.", "energies": "Single points on those structures, each with a search for lower electronic states, in x2c-TZVPPall (quadruple zeta from K on) with added diffuse functions, and with no counterpoise correction. Open shells are unrestricted, and so is a singlet where that lowers it. Each species has the spin that is lowest in ωB97M-V, which is the main method. ωB97M(2) is a double hybrid.", "CCSD(T)": "On restricted Hartree–Fock orbitals, in x2c-TZVPPall, plus MP2's change on going to x2c-QZVPPall with added diffuse functions. Hf to Hg instead have cc-pwCVTZ-PP and cc-pwCVQZ-PP, with core potentials. The valence is correlated, with any shells just under it, and the rest is frozen. It isn't extrapolated to a complete basis.", "thermal_terms": "An ideal gas at 1 bar, of rigid rotors with PBE0-D3(BJ)'s unscaled harmonic vibrations. The entropy of modes under about 100 cm⁻¹ is damped by Grimme's formula. Only one conformer counts, so entropies and free energies of floppy molecules are rough. All the methods share these terms, and the spin–orbit shift.", "charges_and_bond_orders": "Intrinsic charges and spin populations come from the DFT code's own form of intrinsic atomic orbitals, and bond orders are Wiberg–Mayer indices in similar orbitals.", "spin_orbit_coupling": "Only degenerate radicals' first-order lowering is counted, from their PBE0 orbitals, or for a free atom from the DFT code's built-in PBE atom."}, "check_against_measurements": "This reaction counts as unchecked, as the check had too few cases like it. On 36 measured main-group bond enthalpies (nearly all to H, halogens or alkyls, and none of them to Ga or In), ωB97M-V is off by a mean of 10 kJ/mol (3.1%), and passes the marks that were set beforehand.", "check_of_the_search": "Of 139 random reactions that were searched again, with 2.5 times the effort and other random starts, 0 of 263 species and 2 of 32 saddles came out over 4 kJ/mol lower. The largest fall in a barrier was 41 kJ/mol (13%). The reaction enthalpies moved by a mean of 0.1 kJ/mol (0.04%). That leaves out 1 whose repeat hadn't ended.", "products_less_reactants": {"enthalpy_at_298_K_kJ_per_mol": {"ωB97M-V": 282.3, "PBE0-D3(BJ)": 266.5, "r²SCAN-D4": 260.9, "ωB97M(2)": 295.7, "CCSD(T)": 305.2}, "agreement": "The 5 values agree on its sign. They span 44 kJ/mol, or 16% of ωB97M-V's.", "its_parts_kJ_per_mol": {"ωB97M-V electronic energy": 294.5, "spin–orbit shift": 0.0, "PBE0-D3(BJ) zero-point energy": -12.0, "heating to 298 K": -0.2}, "PBE0-D3(BJ)_entropy_at_298_K_J_per_mol_K": 154, "ωB97M-V_Gibbs_energy_at_1_bar_kJ_per_mol": {"298 K": 236, "500 K": 202, "700 K": 167}, "D3(BJ)_dispersion's_part_of_PBE0's_value_kJ_per_mol": 7.8}, "the_broken_bond_in_PBE0-D3(BJ)": {"ligand": "NC4H8", "distances_Å": {"Zn–N": 1.803}, "bond_order": 0.47, "relaxed_force_constant_N_per_m": 334, "ligand's_intrinsic_charge_e": -0.71, "ligand's_Bader_charge_e": -0.56, "electronic_energy_to_part_the_unrelaxed_fragments_kJ_per_mol": 299, "their_relaxation_afterwards_kJ_per_mol": {"the rest": -5, "the ligand": -17}}, "ceilings_on_the_rate": {"method": "A rough ceiling, as no path was searched: the equilibrium constant, times the rate at which the two products would rejoin if every collision of hard spheres 5 Å across did so, and at most kT/h. A barrier to rejoining, a change of spin or the need to line up makes the real rate lower, perhaps by powers of ten. It's the forward rate alone, in the high-pressure limit, so a small molecule at a reactor's pressure can be far slower, and a surface far faster. The rates aren't checked against measurements, and an error of 10 kJ/mol changes one 8-fold at 300 °C. The methods share their entropies, whose error can be tenfold too, and isn't in the spread.", "200 °C": {"log10_of_the_rate_per_s": {"ωB97M-V": -13.0, "PBE0-D3(BJ)": -11.3, "r²SCAN-D4": -10.6, "ωB97M(2)": -14.5, "CCSD(T)": -15.5}, "spread_across_methods_in_powers_of_ten": 4.9, "in_ωB97M-V": {"set_by": "the products' parting", "ΔH_kJ_per_mol": 281, "log10_of_the_prefactor_of_exp(−ΔH/RT)_per_s": 18.0}}, "300 °C": {"log10_of_the_rate_per_s": {"ωB97M-V": -7.5, "PBE0-D3(BJ)": -6.1, "r²SCAN-D4": -5.6, "ωB97M(2)": -8.7, "CCSD(T)": -9.6}, "spread_across_methods_in_powers_of_ten": 4.0, "in_ωB97M-V": {"set_by": "the products' parting", "ΔH_kJ_per_mol": 280, "log10_of_the_prefactor_of_exp(−ΔH/RT)_per_s": 18.0}}, "400 °C": {"log10_of_the_rate_per_s": {"ωB97M-V": -3.6, "PBE0-D3(BJ)": -2.4, "r²SCAN-D4": -2.0, "ωB97M(2)": -4.7, "CCSD(T)": -5.4}, "spread_across_methods_in_powers_of_ten": 3.4, "in_ωB97M-V": {"set_by": "the products' parting", "ΔH_kJ_per_mol": 279, "log10_of_the_prefactor_of_exp(−ΔH/RT)_per_s": 18.0}}}, "species": [{"species": "ZnMe(NC4H8)", "name": "methyl(pyrrolidino)zinc", "formula": "C5H11NZn", "spin": "singlet", "starts_relaxed": {"by the learned potential": 24, "by DFT, until clearly higher": 1}, "in_PBE0-D3(BJ)": {"bonds_to_the_centre": [{"ligand": "Me", "count": 1, "distances_Å": {"Zn–C": 1.91}, "bond_order": 0.64, "relaxed_force_constant_N_per_m": 242, "ligand's_intrinsic_charge_e": -0.55}, {"ligand": "NC4H8", "count": 1, "distances_Å": {"Zn–N": 1.803}, "bond_order": 0.47, "relaxed_force_constant_N_per_m": 334, "ligand's_intrinsic_charge_e": -0.71}], "angles_degrees": {"C–Zn–N": [178]}, "centre's_charge_e": {"intrinsic": 1.25, "Bader": 0.92}, "dipole_moment_D": 0.33, "highest_filled_level_eV": -5.59, "orbital_gap_eV": 5.2, "zero_point_energy_kJ_per_mol": 404.3, "entropy_at_298_K_J_per_mol_K": 400, "strongest_harmonic_infrared_bands_[cm⁻¹,km/mol]": [[1038, 71], [1086, 73], [2928, 236], [3073, 93], [3128, 78]], "atoms_Å": "Zn 0.000 0.000 0.000; C 0.183 -1.667 -0.914; H -0.771 -2.001 -1.325; H 0.897 -1.584 -1.736; H 0.546 -2.441 -0.234; C 0.481 3.073 2.595; C 0.519 3.821 1.249; C -0.226 2.891 0.279; N -0.103 1.577 0.868; C -0.290 1.780 2.286; H 1.492 2.838 2.932; H -0.001 3.654 3.383; H 0.051 4.805 1.305; H 1.549 3.965 0.919; H -1.281 3.209 0.212; H 0.185 2.923 -0.733; H -1.354 1.925 2.540; H 0.067 0.928 2.870"}}, {"species": "ZnMe", "name": "methylzinc", "formula": "CH3Zn", "spin": "doublet", "⟨S²⟩_in_ωB97M-V": 0.756, "starts_relaxed": {"by the learned potential": 16, "by DFT, until clearly higher": 3}, "in_PBE0-D3(BJ)": {"bonds_to_the_centre": [{"ligand": "Me", "count": 1, "distances_Å": {"Zn–C": 2.005}, "bond_order": 0.64, "relaxed_force_constant_N_per_m": 138, "ligand's_intrinsic_charge_e": -0.57}], "centre's_charge_e": {"intrinsic": 0.57, "Bader": 0.32}, "centre's_intrinsic_spin_population": 0.57, "dipole_moment_D": 0.25, "highest_filled_level_eV": -5.12, "orbital_gap_eV": 2.98, "zero_point_energy_kJ_per_mol": 89.6, "entropy_at_298_K_J_per_mol_K": 254, "strongest_harmonic_infrared_bands_[cm⁻¹,km/mol]": [[452, 9], [1099, 5], [1432, 8], [3048, 14], [3156, 14]], "atoms_Å": "Zn 0.000 0.000 0.000; C -0.576 1.167 -1.526; H -1.552 1.592 -1.293; H -0.636 0.559 -2.429; H 0.159 1.962 -1.656"}}, {"species": "NC4H8", "name": "the neutral radical of the pyrrolidino ligand", "formula": "C4H8N", "smiles": "C1CC[N]C1", "spin": "doublet", "⟨S²⟩_in_ωB97M-V": 0.754}], "run_times": ["search over shapes, conformers and spins, with the learned potential OrbMol-v2, 3 runs (5 to 18 atoms): 18 to 44 s each on 4 vCPUs (AMD EPYC).", "PBE0-D3(BJ) relaxations and vibrations, in the DFT code (18 atoms): 174 s on 8 vCPUs (AMD EPYC).", "single points in four functionals, with PBE0's charges and bond orders, in the DFT code (18 atoms): 120 s on 8 vCPUs (Intel Xeon).", "PBE0-D3(BJ) relaxations and vibrations, in the DFT code, 2 runs (5 to 13 atoms): 39 to 45 s each on 4 vCPUs (AMD EPYC).", "single points in four functionals, with PBE0's charges and bond orders, in the DFT code, 2 runs (5 to 13 atoms): 32 to 62 s each on 4 vCPUs (AMD EPYC).", "CCSD(T) in a triple-zeta basis, and MP2 in a quadruple-zeta one, in the DFT code, 2 runs (13 to 18 atoms): 80 to 473 s each on 16 vCPUs (AMD EPYC).", "CCSD(T) in a triple-zeta basis, and MP2 in a quadruple-zeta one, in the DFT code (5 atoms): 20 s on 4 vCPUs (AMD EPYC).", "PBE0-D3(BJ) single points of the two unrelaxed fragments, in the DFT code (13 atoms): 11 s on 4 vCPUs (AMD EPYC)."]}